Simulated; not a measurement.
{"formula": "BaSrAuGe3", "space_group": "Fmmm", "property": "Bader charges", "method": {"name": "r²SCAN, with Bader's analysis of the density", "program": "our DFT code", "known_error": "In our tests on over 100 crystals, our DFT code's and VASP's mean charges of an element differed by 0.01 e in the median, and by about 0.3 e at most, in perchlorates, where our DFT code's match a calculation with all the electrons."}, "notes": ["Sites are numbered by element in the order of the structure's list, and are given only where an element's atoms differ by 0.05 e or more.", "A Bader charge is not an oxidation state: in a salt it's usually smaller, and in an alloy it also counts how the atoms share the space.", "Our own script averages the atoms' charges, and gives any maximum of the density on a bond between two like atoms of a non-metal or metalloid to those atoms.", "Electrons between the atoms, as in an electride, count as an atom's unless the density has a maximum there.", "The values leave out spin–orbit coupling."], "structure": {"cell": {"a": 8.739, "b": 9.605, "c": 15.154}, "sites": [["Ba", "8f", 0.25, 0.25, 0.25], ["Sr", "8h", 0, 0.2468, 0], ["Au", "8i", 0, 0, 0.3366], ["Ge", "8i", 0, 0, 0.164], ["Ge", "16n", 0.248, 0, 0.0811]], "relaxed_in": "r²SCAN", "starting_structure": "a calculated one from the Open Quantum Materials Database"}, "values": {"mean_charges_e": {"Ba": 1.29, "Sr": 1.41, "Au": -0.95, "Ge": -0.59}, "charges_of_unlike_sites_e": {"Ge1": -0.63, "Ge2": -0.56}, "mean_basin_volumes_Å3": {"Ba": 27.0, "Sr": 20.7, "Au": 30.1, "Ge": 27.1}}, "ground_state": {"method": "r²SCAN", "program": "our DFT code", "energy_above_hull_meV_per_atom": 14, "magnetic_order": "none"}, "notes_on_the_results": {"notes": ["The remaining notes are on the crystal's structure and ground state.", "Another structure of this formula, one from OQMD in space group Fmmm too but with its atoms arranged differently, lies 11 meV per atom below the crystal."]}, "run_times": {"this_property": ["Our DFT code, r²SCAN single point with Bader charges (12 atoms, 288 k-points): 13 s on 16 vCPUs (AMD EPYC)."]}}